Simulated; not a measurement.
{"material": "amorphous Hf₅₅Si₃₅Al₁₀ oxynitride with 38% N", "family": "amorphous high-κ oxides", "design": {"base": "Hf", "second": "Al", "second_percent": 10, "third": "Si", "third_percent": 35, "fourth": null, "fourth_percent": 0, "nitrogen": 38}, "nominal_atomic_percent": {"Al": 3.79, "Hf": 20.84, "N": 23.6, "O": 38.5, "Si": 13.26}, "method": "The learned potential PET-MAD-S 1.6 cooled 6 melts of about 101 atoms (starting temperature 4100 to 4400 K) at 91 to 96 K/ps, with its pressure corrected to DFT's, to 45% of their starting temperature, and then to 300 K in a few ps. r²SCAN+rVV10 then relaxed each glass's atoms and volume at 0 K. Springs kept the hot anions from pairing. So fast a quench leaves more disorder than a real glass has, and the composition may really crystallise or unmix. VASP then calculated the cells in r²SCAN+rVV10 at one k-point, without spin. A cell counts as relaxed if no force is over 0.15 eV/Å. A learned potential proposes how the ions follow a strain or a field, and directions in which it slides are pinned. That can leave one cell's modulus a fifth too high. The moduli are Voigt's averages, an upper bound. Neighbours are counted within 1.32 times the cation's usual distance to its three nearest anions, and their means are over the cations. The mean bond length averages each kind of bond's median. The formation energy is from the elements' crystals and molecules, whose runs had their own cutoff and k-meshes, with no correction. The electrons' responses are plain r²SCAN's. The spectrum is of independent electrons on a finer mesh, with the empty bands raised by HSE06's shift. Tauc's line is fitted where α is 30,000 to 200,000 per cm, and no gap is given where it ends well below the cells' lowest transitions. The index is at 633 nm, from ε∞ in a finite field, with that spectrum's dispersion.", "check_against_measurements": {"summary": "Against measurements on dense films and bulk glasses of oxides and oxynitrides, this method's mean error, and its root-mean-square error in a change, were: density 1% low and 5% (45 cases); Young's modulus 18% low and 21% (29 cases); index 1% high and 3% (34 cases); dielectric constant κ 3% low and 37% (76 cases); Tauc gap 13% low and 23% (31 cases, and 1 with no value). Over amorphous materials of all sorts, they were 1% high and 2% for 50 bond lengths, and 1% high and 13% for 53 coordination numbers. No formation energy or thermal conductivity was compared.", "properties": {"density": {"bar": "met", "least_change_taken_as_resolved": "12%"}, "Young's modulus": {"bar": "missed, with an error in a change of 21% (23% among films), against a bar of 11% and 64% for predicting no change", "least_change_taken_as_resolved": "26%"}, "refractive index": {"bar": "missed, with an error in a change of 4.1% among films, against a bar of 3.5% and 19% for predicting no change", "least_change_taken_as_resolved": "7%"}, "dielectric constant κ": {"bar": "missed, with an error in a change of 37% (45% among films), against a bar of 15% and 90% for predicting no change", "least_change_taken_as_resolved": "57%"}, "Tauc gap": {"bar": "missed, with an error in a change of 23%, against a bar of 9% and 39% for predicting no change", "least_change_taken_as_resolved": "26%"}, "mean bond length": {"bar": "missed, with an error in a change of 2.7% among films, against a bar of 2% and 22% for predicting no change", "least_change_taken_as_resolved": "4%"}, "mean coordination number": {"bar": "missed, with an error in a change of 13% (15% among films), against a bar of 10% and 69% for predicting no change", "least_change_taken_as_resolved": "17%"}}}, "density_g_per_cm3": {"mean": 6.938, "standard_error": 0.09, "cells": 6}, "youngs_modulus_gpa": {"mean": 144.53, "standard_error": 8.726, "cells": 6}, "refractive_index": {"mean": 2.124, "standard_error": 0.014, "cells": 4}, "static_dielectric_constant": {"mean": 15.548, "standard_error": 0.903, "cells": 4}, "tauc_gap_ev": {"mean": 4.027, "standard_error": 0.076, "cells": 4}, "mean_coordination": {"mean": 5.109, "standard_error": 0.05, "cells": 6}, "mean_bond_length_angstrom": {"mean": 1.981, "standard_error": 0.007, "cells": 6}, "formation_energy_ev_per_atom": {"mean": -2.59, "standard_error": 0.007, "cells": 6}, "reuss_lower_bound_on_youngs_modulus_gpa": 126.158, "neighbours": {"Al": {"N": {"number": 1.783, "median_distance_angstrom": 1.873}, "O": {"number": 2.652, "median_distance_angstrom": 1.8}}, "Hf": {"N": {"number": 2.437, "median_distance_angstrom": 2.134}, "O": {"number": 3.484, "median_distance_angstrom": 2.133}}, "N": {"Al": {"number": 0.287, "median_distance_angstrom": 1.873}, "Hf": {"number": 2.147, "median_distance_angstrom": 2.134}, "Si": {"number": 1.056, "median_distance_angstrom": 1.709}}, "O": {"Al": {"number": 0.263, "median_distance_angstrom": 1.8}, "Hf": {"number": 1.892, "median_distance_angstrom": 2.133}, "Si": {"number": 0.737, "median_distance_angstrom": 1.65}}, "Si": {"N": {"number": 1.888, "median_distance_angstrom": 1.709}, "O": {"number": 2.138, "median_distance_angstrom": 1.65}}}, "spectrum": {"note": "Near and below the gap it includes the defect states that so fast a quench leaves.", "photon_energy_ev": [3.0, 3.5, 4.0, 4.5, 5.0, 5.5, 6.0, 6.5, 7.0], "epsilon_2": [0.0, 0.0, 0.044, 0.326, 1.033, 2.015, 2.843, 3.677, 4.142]}, "notes_on_the_results": {"remarks": ["HSE06's highest filled and lowest empty levels at Γ, which may be a defect's, lie 3.65, 3.77, 3.92, 4.20 eV apart in the cells. It puts the six levels on each side of the gap 0.89 eV further apart, on average, than r²SCAN does.", "Tauc's line is fitted to the cells' mean r²SCAN spectrum of independent electrons, raised by that much, where α is 30,000 to 200,000 cm⁻¹. α first reaches 10,000 cm⁻¹ at 4.20 eV and 100,000 cm⁻¹ at 5.00 eV.", "The cells' own indices are 2.102, 2.105, 2.128, 2.162, and those cells' mean density is 7.035 g/cm³."]}, "run_times": ["melt and quench on the learned potential PET-MAD-S 1.6 (with VASP's single points, to correct its pressure), 6 runs (98 to 103 atoms): 3,064 to 5,753 s each on 4 vCPUs (AMD EPYC, Intel Xeon).", "r²SCAN+rVV10 relaxation in VASP, 6 runs (98 to 103 atoms): 313 to 965 s each on 16 vCPUs (AMD EPYC).", "r²SCAN response to a field in VASP, 4 runs (98 to 103 atoms): 638 to 1,876 s each on 16 vCPUs (AMD EPYC, Intel Xeon).", "r²SCAN+rVV10 force constants in VASP, 4 runs (98 to 103 atoms): 521 to 829 s each on 16 vCPUs (AMD EPYC, Intel Xeon).", "r²SCAN+rVV10 elastic constants in VASP, 6 runs (98 to 103 atoms): 832 to 1,169 s each on 16 vCPUs (AMD EPYC, Intel Xeon).", "HSE06 levels in VASP, 4 runs (98 to 103 atoms): 150 to 183 s each on 16 vCPUs (AMD EPYC, Intel Xeon).", "r²SCAN optical spectrum in VASP, 4 runs (98 to 103 atoms): 505 to 905 s each on 16 vCPUs (AMD EPYC, Intel Xeon)."]}